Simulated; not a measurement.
{"formula": "LaCuSnSe3", "space_group": "P2_1/m", "property": "Bader charges", "method": {"name": "r²SCAN+rVV10, with Bader's analysis of the density", "program": "our DFT code", "known_error": "In our tests on over 100 crystals, our DFT code's and VASP's mean charges of an element differed by 0.01 e in the median, and by about 0.3 e at most, in perchlorates, where our DFT code's match a calculation with all the electrons."}, "notes": ["Sites are numbered by element in the order of the structure's list, and are given only where an element's atoms differ by 0.05 e or more.", "A Bader charge is not an oxidation state: in a salt it's usually smaller, and in an alloy it also counts how the atoms share the space.", "Our own script averages the atoms' charges, and gives any maximum of the density on a bond between two like atoms of a non-metal or metalloid to those atoms.", "The values leave out spin–orbit coupling.", "The remaining notes are on the crystal's structure and ground state.", "r²SCAN+rVV10 puts Cu's and Ag's filled d levels too high, so such a compound's gap is typically 0.6 to 1.1 eV too narrow, and can close."], "values": {"mean_charges_e": {"La": 1.78, "Cu": 0.31, "Sn": 1.0, "Se": -1.03}, "charges_of_unlike_sites_e": {"Se1": -1.1, "Se2": -1.06, "Se3": -0.93}, "mean_basin_volumes_Å3": {"La": 21.9, "Cu": 13.6, "Sn": 23.5, "Se": 31.4}}, "structure": {"cell": {"a": 8.808, "b": 4.034, "c": 8.862, "beta": 98.77}, "sites": [["La", "2e", 0.1564, 0.25, 0.2265], ["Cu", "2e", 0.0739, 0.25, 0.575], ["Sn", "2e", 0.6496, 0.25, 0.1636], ["Se", "2e", 0.1046, 0.25, 0.8619], ["Se", "2e", 0.6023, 0.25, 0.8438], ["Se", "2e", 0.7924, 0.25, 0.51]], "relaxed_in": "r²SCAN+rVV10", "starting_structure": "a calculated one from the Alexandria database"}, "ground_state": {"method": "r²SCAN+rVV10", "program": "our DFT code", "energy_above_hull_meV_per_atom": 76, "magnetic_order": "none"}, "run_times": {"this_property": ["Our DFT code, r²SCAN+rVV10 single point with Bader charges (12 atoms, 140 k-points): 19 s on 16 vCPUs (AMD EPYC)."]}}